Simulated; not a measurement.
{"formula": "ZrO2", "space_group": "Pca2_1", "property": "Pockels effect", "method": {"name": "r²SCAN perturbation theory for χ⁽²⁾, the Raman tensors, the Born charges and the vibrations at Γ, in a clamped cell at 0 K and at low optical frequency", "program": "The DFT code, with our own scripts for combining those by Veithen, Gonze and Ghosez's formula", "known_error": "In our tests on ten bulk crystals with gaps over 1.5 eV in r²SCAN, a main entry was typically 16% from the measured one and 0.6 to 1.3 times it, but three or four times off against films of AlN and GaN, and other entries were rougher."}, "notes": ["r is in Voigt's notation, with x, y and z along a, b and c. Symmetry gives the entries that aren't listed, and all change sign in the inverted crystal.", "Each largest value is over all polarisations of the light and directions of the field. The field's sense, which isn't given, is the one that makes r positive, and its parts' signs follow that.", "A field E changes the refractive index n by −n³rE/2.", "The remaining notes are on the crystal's structure and ground state.", "The gap in r²SCAN is typically 20 to 30% too narrow, by our tests."], "values": {"largest_r_pm_per_V": 9.3, "largest_n3r_pm_per_V": 102, "largest_n3r_over_the_permittivity_along_the_field_pm_per_V": 3.68, "of_the_largest_r": {"light_polarised": "along a", "field": "along c", "electrons_part_pm_per_V": 0.95, "ions_part_pm_per_V": 8.35, "clamped_permittivity_along_the_field": 27.6, "vibrations_that_give_most": [{"frequency_cm-1": 121, "part_pm_per_V": 5.38, "kinetic_energy": "77% on O and 23% on Zr"}, {"frequency_cm-1": 317, "part_pm_per_V": 3.13, "kinetic_energy": "79% on O and 21% on Zr"}]}, "r_pm_per_V": {"r13": 9.3, "r33": -8.49, "r23": 2.91, "r51": 2.23, "r42": 1.38}, "electrons_parts_pm_per_V": {"r13": 0.95, "r33": -1.59, "r23": 0.48, "r51": 0.94, "r42": 0.51}, "ions_parts_pm_per_V": {"r13": 8.35, "r33": -6.9, "r23": 2.42, "r51": 1.28, "r42": 0.87}, "refractive_indices_for_light_polarised": {"along a": 2.218, "along b": 2.286, "along c": 2.23}}, "measured": ["Measured on ZrO2 (phase not stated): refractive index 2.1 (at 633 nm).", "Measured on ZrO2 (phase not stated): refractive index 2.19 (average index).", "Measured on ZrO2 (cubic, Fm-3m): refractive index 2.17.", "Measured on ZrO2 (phase not stated): refractive index 2.2 (at 633 nm).", "Measured on ZrO2 (phase not stated): refractive index 2.13.", "Measured on ZrO2 (cubic, Fm-3m): refractive index 2.15 (gemstone cubic zirconia)."], "structure": {"cell": {"a": 5.287, "b": 5.073, "c": 5.098}, "sites": [["Zr", "4a", 0.0306, 0.2335, 0], ["O", "4a", 0.1341, 0.4322, 0.3584], ["O", "4a", 0.2294, 0.9636, 0.7512]], "relaxed_in": "r²SCAN", "starting_structure": "a calculated one from the Materials Project"}, "ground_state": {"method": "r²SCAN", "program": "dft", "energy_above_hull_meV_per_atom": 17, "magnetic_order": "none"}, "notes_on_the_results": {"notes": ["The electrons' response keeps r²SCAN's own gap, which is about 4.4 eV on its k-mesh, though a mesh can miss the band edges. The cell is clamped, as above its acoustic resonances, so the part that a piezoelectric strain adds is left out.", "The product n³r is largest for about the same light and field as r.", "The ratio of n³r to the clamped permittivity along the field is largest for about the same light and field as r.", "The remaining notes are on the crystal's structure and ground state.", "The crystal lies 17 meV per atom above another structure of this formula, a measured one (COD 2300296) in space group P2_1/c."]}, "run_times": {"this_property": ["r²SCAN DFPT Raman tensors and χ⁽²⁾ with their ground state (12 atoms, 3×3×3 k-mesh, 4×4×4 k-mesh for the field's response in a reduced basis): 1.8 min on 16 vCPUs (AMD EPYC).", "r²SCAN DFPT Γ-point phonons, permittivity and Born charges with their ground state (12 atoms, 72 k-points, 288-point k-mesh for the field's response in a reduced basis): 1.7 min on 16 vCPUs (AMD EPYC).", "Together these used 56 vCPU-minutes."]}}